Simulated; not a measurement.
{"formula": "CaWO4", "space_group": "I4_1/a", "property": "quasiparticle band gap", "method": {"name": "G₀W₀ from r²SCAN, without phonons or spin–orbit coupling, but for the values that name the coupling", "program": "dft", "known_error": "In our tests on 47 oxides of early transition metals, G₀W₀ from r²SCAN was nearly always too wide: by 0.3 eV on average against ten band gaps, and by 1.2 against 37 edges of absorption. With Ti, V or Cr that is probably partly because our basis is incomplete."}, "notes": ["For the gap with spin–orbit coupling, each band edge is moved as the coupling moves it in r²SCAN.", "Excitons absorb light below this gap: by some tens of meV in a covalent semiconductor, by up to several tenths of an eV in an oxide, and by 1 to 4 eV where molecular ions or separate groups, such as NO₂⁻ or VO₄³⁻, hold them.", "The DFT code gives the quasiparticle levels, and our own scripts extrapolate them in plane waves and k-points and interpolate them onto a denser mesh of k-points."], "caution": "Some of these results are doubtful; see the notes after them.", "structure": {"origin_choice": 2, "cell": {"a": 5.243, "c": 11.341}, "sites": [["Ca", "4a", 0, 0.25, 0.125], ["W", "4b", 0, 0.25, 0.625], ["O", "16f", 0.1535, 0.0087, 0.711]], "relaxed_in": "r²SCAN", "starting_structure": "a calculated one from the Materials Project"}, "values": {"band_gap_eV": 6.57, "gap_type": "direct, or nearly so", "valence_top_at": "Γ", "conduction_bottom_at": "Γ", "least_direct_gap_eV": 6.57, "numerical_error_eV": 0.07, "quasiparticle_weight_at_valence_top": 0.77, "quasiparticle_weight_at_conduction_bottom": 0.81, "gap_between_the_same_states_in_r²SCAN_eV": 4.6, "gap_between_the_same_states_with_bare_exchange_eV": 14.8, "band_gap_with_spin_orbit_eV": 6.53, "least_direct_gap_with_spin_orbit_eV": 6.53}, "ground_state": {"method": "r²SCAN", "program": "dft", "energy_above_hull_meV_per_atom": 0, "band_gap_eV": 4.6, "band_gap_with_spin_orbit_eV": 4.56, "magnetic_order": "none"}, "notes_on_the_results": {"notes": ["Other k-points, in another valley or along a flat band, lie so near an edge in energy that whether the gap is direct is too close to tell.", "On 32 k-points, with the screening and the empty bands cut off at 100 eV, G₀W₀'s gap is an unconverged 6.42 eV. Extrapolating the mesh, from 16 and 32 points, changes that by 0.00 eV. Extrapolating the basis, by runs with harder PAW files and cutoffs of up to 260 eV on a coarser mesh, and by a remainder that is fitted to higher cutoffs in small cells, changes it by +0.15 eV. The numerical error is about ±0.07 eV, mostly from the basis.", "The remaining notes are on the crystal's structure and ground state.", "The crystal's relaxation began in space group C2/c with 12 atoms in the primitive cell, and ended within 0.03 Å of the higher symmetry of space group I4_1/a.", "An estimate puts this formula's other structure higher. It rests on a stored DFT result in the DFT code's r²SCAN+rVV10, shifted by a fit to the scale of the DFT code's r²SCAN. Only the shift depends on a structure that a learned potential relaxed."]}, "run_times": {"this_property": ["G₀W₀@r²SCAN quasiparticle energies with their ground state, 4 runs (12 atoms): from 76 s (16 k-points, 402 bands, 100 eV screening cutoff) to 9.4 min (32 k-points, 402 bands, 100 eV screening cutoff) on 4 vCPUs, summing to 19 min.", "G₀W₀@r²SCAN quasiparticle energies with their ground state, 2 runs (12 atoms, 16 k-points): 2.2 min (812 bands, 165 eV screening cutoff) and 8.6 min (1,546 bands, 260 eV screening cutoff) on 16 vCPUs (AMD EPYC).", "r²SCAN single point with band energies (12 atoms, 75 k-points, bands at 5 k-points): 5 s on 4 vCPUs (Intel Xeon).", "r²SCAN+SOC single point with band energies (12 atoms, 75 k-points, with a search for the band edges): 25 s on 16 vCPUs (AMD EPYC).", "Together these used 4.3 vCPU-hours."]}}